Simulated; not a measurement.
{"formula": "Rb6Au2I3Cl", "space_group": "C2/m", "property": "electric field gradients and quadrupole couplings", "method": {"name": "r²SCAN+rVV10", "program": "dft", "known_error": "These runs use's own PAW data, which differ from the ground state's."}, "notes": ["The gradients are for atoms at rest. Vzz is the tensor's principal value of largest size. A coupling is the size of eQVzz/h, for the isotope's tabulated quadrupole moment Q (Stone, IAEA, INDC(NDS)-0833, 2021). A site's number counts its element's sites in the structure's order.", "Spin–orbit coupling is left out, which can move the gradients at and beside Au and I. In our tests it moved some heavy elements' by next to nothing, and Bi's in Bi₂Se₃ by over half.", "The remaining notes are on the crystal's structure and ground state.", "In our tests on compounds of Rh, Ir, Pd, Pt or Au with oxygen or a halogen, the gap in r²SCAN+rVV10 was typically 30 to 50% narrower than HSE06's, which may itself be too wide.", "With spin–orbit coupling a gap in r²SCAN+rVV10 is usually too narrow, so it needn't be nearer the real one than the gap without."], "caution": "Some of these results are doubtful; see the notes after them.", "structure": {"cell": {"a": 8.618, "b": 14.917, "c": 8.585, "beta": 109.53}, "sites": [["Rb", "4i", 0.254, 0, 0.2316], ["Rb", "8j", 0.2376, 0.3383, 0.2279], ["Au", "4g", 0, 0.1658, 0], ["I", "2c", 0, 0, 0.5], ["I", "4h", 0, 0.3292, 0.5], ["Cl", "2b", 0, 0.5, 0]], "relaxed_in": "r²SCAN+rVV10", "starting_structure": "a calculated one from the Alexandria database"}, "values": {"sites": {"Rb1": {"Vzz_1e21_V_per_m2": 0.32, "asymmetry": 0.99, "isotope": "87Rb", "quadrupole_coupling_size_MHz": 1.02, "highest_NQR_line_MHz": 0.587}, "Rb2": {"Vzz_1e21_V_per_m2": -0.4, "asymmetry": 0.63, "isotope": "87Rb", "quadrupole_coupling_size_MHz": 1.29, "highest_NQR_line_MHz": 0.684}, "Au": {"Vzz_1e21_V_per_m2": -2.38, "asymmetry": 0.05, "Vzz_axis": "at 57° to its shortest bond (to Rb)", "isotope": "197Au", "quadrupole_coupling_size_MHz": 31.4, "highest_NQR_line_MHz": 15.7}, "I1": {"Vzz_1e21_V_per_m2": 3.12, "asymmetry": 0.88, "isotope": "127I", "quadrupole_coupling_size_MHz": 51.9, "highest_NQR_line_MHz": 14.0}, "I2": {"Vzz_1e21_V_per_m2": 3.25, "asymmetry": 0.42, "isotope": "127I", "quadrupole_coupling_size_MHz": 54.0, "highest_NQR_line_MHz": 15.7}, "Cl": {"Vzz_1e21_V_per_m2": -0.45, "asymmetry": 0.12, "isotope": "35Cl", "quadrupole_coupling_size_MHz": 0.882, "highest_NQR_line_MHz": 0.442}}}, "ground_state": {"method": "r²SCAN+rVV10", "program": "dft", "energy_above_hull_meV_per_atom": 49, "magnetic_order": "none"}, "notes_on_the_results": {"notes": ["By Löwdin's projections in the DFT code, Au's d orbitals hold 9.97 electrons, and dxy + dx²−y² − (dxz + dyz)/2 − dz² is 0.00, with z along the axis of Vzz. These counts move charge from anions to cations, so they compare only between sites with like neighbours, and to about 0.03 electron. A positive imbalance makes Vzz more positive, but uneven p orbitals, which aren't counted, often outweigh it.", "The gradient at Au is less sure than the known error says. Those of linear gold(I) were 11 to 38% too small, and those of square-planar gold(III) up to 1.9 mm/s off, most of all where the measured one is near zero.", "Where the asymmetry is near 1, Vzz's sign and axis say little."]}, "run_times": {"this_property": ["r²SCAN+rVV10 single point with electric field gradients (12 atoms, 100 k-points): 69 s on 4 vCPUs (Intel Xeon).", "r²SCAN+rVV10 single point (12 atoms, 100 k-points): 17 s on 16 vCPUs (Intel Xeon).", "Together these used 9.1 vCPU-minutes."]}}